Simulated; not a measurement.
{"formula": "CsSbPo2", "space_group": "P2_1/c", "property": "point defect", "of": {"defect": "Sn on Sb's site"}, "method": {"name": "HSE06 supercell at one k-point, with the atoms held where r²SCAN+rVV10 left them after a search in PBEsol, and corrected for its size", "program": "VASP 6.6.1, with our DFT code for the band gap and the permittivities, and pydefect 0.10.1 for the correction", "known_error": "Twenty donors' levels were 0.13 eV from measured ones on average, but the eight deeper than 0.1 eV were 0.3 off and the worst 1.2."}, "notes": ["Charges from +1 to −1 were calculated, in a supercell of 48 atoms whose images lie 11.1 Å apart. There, at one mean-value k-point, away from Γ, VASP relaxed eleven defect structures with PBEsol, and then, with r²SCAN+rVV10, the best at each charge that the defect held. A relaxation stops, often at its first step in the second functional, once it is predicted to gain under 4 meV more in the first or 8 meV in the second, and that gain is counted. One that runs out of steps may have up to 50 meV left. The size correction (after Kumagai and Oba) uses a static permittivity of 10 to 34 by axis.", "Only the nearest neighbours are listed, so longer bonds may be left out.", "The remaining notes are on the crystal's structure and ground state.", "Rough estimates, from structures that learned potentials relaxed, put some other structures of this formula higher, and DFT didn't calculate them.", "Nearly all the compounds of Po from which the hull is built are copies of like elements' compounds, so a missing competing phase is likelier than usual.", "The ground state's band edges weren't searched for again with spin–orbit coupling, so its gap with that may be too wide. The ground state's two gaps alone don't show whether spin–orbit coupling has inverted the bands.", "Without spin–orbit coupling, the gap in r²SCAN+rVV10 of a compound of Pb, Bi or Po can be far wider than the real one, as it is in PbTe and Bi₂Te₃.", "With spin–orbit coupling a gap in r²SCAN+rVV10 is usually too narrow, unless the bands are inverted, so it needn't be nearer the real one than the gap without."], "caution": "Some of these results are doubtful; see the notes after them.", "values": {"host_band_gap_eV": 0.75, "stable_charges": [1, -1], "transition_levels": [{"charges": "+1/-1", "above_valence_band_eV": 0.42, "below_conduction_band_eV": 0.32}]}, "structure": {"cell": {"a": 7.769, "b": 11.117, "c": 8.245, "beta": 103.47}, "sites": [["Cs", "4e", 0.1905, 0.0479, 0.2784], ["Sb", "4e", 0.4099, 0.6716, 0.3715], ["Po", "4e", 0.1449, 0.7564, 0.5354], ["Po", "4e", 0.3229, 0.0782, 0.7883]], "relaxed_in": "r²SCAN+rVV10", "starting_structure": "a guess, made by putting other elements into another crystal's structure, with its cell estimated from like compounds, by learned potentials and a fit to DFT's volumes"}, "ground_state": {"method": "r²SCAN+rVV10", "program": "our DFT code", "energy_above_hull_meV_per_atom": 20, "magnetic_order": "none"}, "notes_on_the_results": {"notes": ["VASP then ran HSE06 on three of the defect's structures and on the perfect cell, with the atoms held. Those are the states that were stable in r²SCAN or might become so, and the hybrid hasn't tested any other charge. The valence-band top is the perfect cell's highest level, moved by r²SCAN's step from its k-point to the true top, and the gap of 0.7 eV is HSE06's by our DFT code. These values leave out spin–orbit coupling, which narrows the ground state's gap by 0.19 eV.", "As the Fermi level rises through the gap, the defect's charge goes from +1 to −1. (+1/−1) lies 0.42 eV above the valence-band top and 0.32 eV below the conduction-band bottom. It takes more than one electron at once (negative U), and there the charge 0 lies 0.12 eV higher.", "Counting from the valence-band top, the study from r²SCAN+rVV10's energies, in the same gap, has (+1/−1) at 0.40 eV.", "At a charge of −1, it has 4 Po at 2.95 to 3.36 Å, where Sb had 4 Po at 2.87 to 3.25 Å. At a charge of +1, it has 4 Po at 2.81 to 3.01 Å, where Sb had 4 Po at 2.87 to 3.25 Å, and lies 0.9 Å off the site, and 2 Po atoms have moved 0.7 to 0.9 Å off their sites.", "Not every starting structure settled in the search for a distortion that traps an electron at a charge of +1, so a lower state at a charge of 0 may have been missed."]}, "run_times": {"this_property": ["Our DFT code, r²SCAN single point (16 atoms, 12 k-points): 47 s on 4 vCPUs (Intel Xeon).", "Our DFT code, r²SCAN single point (16 atoms, 60 k-points): 35 s on 16 vCPUs (Intel Xeon).", "Our DFT code, r²SCAN single point with band energies, 3 runs (16 atoms, 45 k-points): from 19 s (bands at 4 k-points) to 62 s (bands at 100 k-points) on 16 vCPUs (Intel Xeon), summing to 2.1 min.", "Our DFT code, HSE06 single point with band energies (16 atoms, 20 k-points, bands at 5 k-points): 4.0 min on 32 vCPUs (AMD EPYC).", "Our DFT code, r²SCAN DFPT Γ-point phonons, permittivity and Born charges with their ground state (16 atoms, 60 k-points): 2.4 h on 16 vCPUs (Intel Xeon).", "pydefect, finite-size charge corrections, 12 runs: 2 to 3 s each on 4 vCPUs (AMD EPYC), summing to 30 s.", "Its runs, timed or not, include those on the perfect crystal, and the semilocal search for the defect's structures."]}}